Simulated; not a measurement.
{"formula": "Cs2AgInCl6", "space_group": "Fm-3m", "property": "relaxed structure and ground state", "method": {"name": "r²SCAN", "program": "ABINIT 10.8.3", "in_general": "The crystal is relaxed with density functional theory in ABINIT, a plane-wave PAW code, using r²SCAN, a meta-GGA functional, with spin. DFT starts from a learned potential's guess (PET-MAD or PET-OMat) where that lies near the starting structure, and from the starting structure too where the guess goes far. A few collinear magnetic orders are tried wherever a moment survives, and the relaxation keeps the starting symmetry unless such an order lowers it. All this is at 0 K, for perfectly ordered crystals, without zero-point energy, spin–orbit coupling, a Hubbard U or long-range dispersion forces. ABINIT's PAW files are the JTH set, which was made with PBE."}, "values": {"volume_Å3_per_atom": 29.17, "density_g_per_cm3": 3.99, "formation_energy_eV_per_atom": -1.678, "band_gap_eV": 1.55, "least_direct_gap_eV": 1.55, "magnetic_order": "none"}, "structure": {"cell": {"a": 10.528}, "sites": [["Cs", "8c", 0.25, 0.25, 0.25], ["Ag", "4a", 0, 0, 0], ["In", "4b", 0.5, 0.5, 0.5], ["Cl", "24e", 0.2588, 0, 0]], "relaxed_in": "r²SCAN", "starting_structure": "a measured one from the Crystallography Open Database", "before_relaxation": {"space_group": "Fm-3m", "cell": {"a": 10.469}, "sites": [["Cs", "8c", 0.25, 0.25, 0.25], ["Ag", "4a", 0, 0, 0], ["In", "4b", 0.5, 0.5, 0.5], ["Cl", "24e", 0.2602, 0, 0]]}}, "measured": ["Measured at 213 K: a = 10.469 Å (Tran et al., Materials Horizons, 2017; COD 1546186). The relaxed volume is 1.7% larger. In the measured cell, the relaxed fractional coordinates put every atom within 0.02 Å of its measured place."], "notes_on_the_results": {"notes": ["Relaxed Cs₂AgInCl₆: space group Fm-3m, 10 atoms in the primitive cell, 29.17 Å³ per atom, 3.99 g/cm³", "Neighbours: Cs has 12 Cl at 3.72 Å [CsCl₁₂ cuboctahedron]. Ag has 6 Cl at 2.72 Å [AgCl₆ octahedron]. In has 6 Cl at 2.54 Å [InCl₆ octahedron]. Cl has 1 In at 2.54 Å, 1 Ag at 2.72 Å (In–Cl–Ag 180°) and 4 Cs at 3.72 Å.", "Formation energy: −1.678 eV per atom, from bcc Cs (space group Im-3m), fcc Ag (space group Fm-3m), fcc In (space group Fm-3m) and Cl₂ molecules.", "Magnetism: no moments survive from a start with parallel spins.", "Band gap (r²SCAN): 1.55 eV, direct, at Γ."]}, "run_times": {"this_calculation": ["ABINIT, r²SCAN single point, 2 runs (10 atoms): 99 s (4×4×4 k-mesh) and 1.7 min (16 k-points, spin-polarised, light settings) on 16 vCPUs (Intel Xeon).", "The learned potential PET-OMat, finite-difference Hessian to precondition DFT's relaxation (10 atoms): 12 s on 4 vCPUs (Intel Xeon).", "ABINIT, r²SCAN relaxation (10 atoms, 16 k-points, 3 steps): 4.4 min on 16 vCPUs (AMD EPYC).", "ABINIT, r²SCAN single point with band energies (10 atoms, 3×3×3 k-mesh, bands at 22 k-points): 1.9 min on 16 vCPUs (Intel Xeon).", "Together these used 2.6 vCPU-hours."]}}